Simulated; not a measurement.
{"material": "amorphous As₄₈Se₅₂", "nominal_atomic_percent": {"As": 48.0, "Se": 52.0}, "how_its_cells_were_made": "A learned potential (a NEP) cooled 6 melts of about 100 atoms (starting temperature 1200 K) at 0.7 K/ps, under 0.3 GPa, and another, PET-MAD, annealed them. VASP, in r²SCAN+rVV10 without spin, then relaxed each glass's atoms and volume at 0 K. The melts were cooled under a load, which was chosen to bring six trial glasses near their measured densities. So fast a quench leaves more disorder than a real glass has, and the composition may really crystallise or unmix.", "cell": "Number 3 of 6. One cell's values scatter about the glass's.", "atoms_in_the_cell": {"As": 48, "Se": 52}, "structure": {"method": "A learned potential's quench, last relaxed in r²SCAN+rVV10 by our DFT code.", "cubic_cell_side_angstrom": 14.214, "positions_angstrom": {"As": [[11.03, 12.88, 2.75], [7.95, 7.74, 5.35], [2.52, 11.23, 11.41], [13.82, 0.02, 12.49], [8.81, 0.03, 11.17], [5.45, 4.19, 2.97], [10.19, 0.03, 5.97], [3.08, 8.07, 13.61], [1.03, 10.27, 5.69], [12.4, 5.03, 5.14], [10.3, 12.18, 8.61], [7.8, 2.41, 7.82], [13.41, 8.57, 5.9], [5.01, 5.4, 6.87], [10.71, 7.05, 3.39], [5.48, 3.0, 10.13], [8.81, 0.11, 13.74], [4.07, 11.1, 5.08], [7.44, 0.0, 8.24], [1.99, 10.75, 8.94], [10.11, 8.5, 8.81], [13.61, 1.34, 1.4], [6.21, 0.86, 2.06], [4.76, 10.19, 11.53], [6.03, 7.11, 9.72], [1.49, 11.35, 13.79], [0.26, 5.75, 8.29], [13.95, 12.3, 4.9], [0.12, 6.59, 4.72], [10.56, 8.08, 14.0], [1.88, 3.98, 0.73], [4.31, 2.03, 5.44], [3.39, 7.74, 4.51], [12.37, 5.11, 13.22], [2.2, 0.54, 3.15], [4.6, 6.03, 1.5], [2.39, 9.85, 3.63], [7.79, 11.88, 5.28], [8.9, 5.53, 2.67], [8.37, 10.08, 9.72], [2.12, 4.28, 11.01], [0.16, 2.74, 11.05], [9.02, 3.38, 9.86], [12.54, 2.71, 7.58], [2.6, 13.98, 9.04], [7.65, 10.78, 13.37], [9.98, 4.23, 13.78], [12.16, 5.2, 7.6]], "Se": [[8.89, 8.69, 3.31], [13.96, 3.71, 1.8], [12.1, 7.32, 1.47], [10.16, 3.57, 1.94], [10.5, 12.51, 10.99], [11.77, 10.27, 8.81], [3.96, 12.06, 8.44], [0.96, 9.09, 0.09], [8.42, 9.0, 11.85], [1.5, 5.43, 13.01], [8.66, 5.38, 5.15], [2.25, 5.97, 2.06], [2.75, 13.64, 11.48], [5.2, 7.92, 2.83], [11.87, 7.24, 12.21], [4.21, 13.63, 2.4], [5.48, 2.86, 0.98], [8.67, 12.53, 3.08], [3.91, 6.53, 8.73], [8.85, 6.32, 13.95], [10.49, 1.68, 10.65], [4.65, 9.93, 13.93], [2.38, 0.56, 5.59], [6.44, 9.23, 8.6], [1.56, 5.58, 6.3], [12.06, 11.09, 4.04], [0.55, 2.43, 8.69], [4.24, 9.0, 6.35], [3.92, 3.32, 7.48], [6.43, 13.92, 14.14], [6.47, 13.8, 6.0], [11.58, 0.58, 4.1], [11.88, 13.67, 7.57], [3.31, 3.59, 3.9], [1.24, 0.81, 14.12], [7.38, 3.14, 11.62], [5.54, 0.54, 9.66], [0.97, 12.67, 2.83], [9.67, 2.39, 6.3], [6.57, 12.07, 11.69], [9.77, 8.93, 6.45], [2.81, 8.22, 11.26], [12.64, 4.42, 10.89], [9.67, 12.09, 13.98], [13.46, 11.9, 13.22], [14.02, 8.09, 8.19], [0.57, 12.66, 8.69], [13.58, 2.93, 5.41], [7.12, 5.64, 8.11], [12.07, 1.26, 13.74], [6.14, 10.84, 3.82], [3.79, 2.71, 11.84]]}}, "density": {"method": "The volume that VASP's r²SCAN+rVV10 gave after the learned potential's quench.", "known_error": "It was about 4% under the measured density in 32 chalcogenide glasses and films.", "g_per_cm3": 4.45}, "thermal_conductivity": {"method": "Calculated by the harmonic theory of Allen and Feldman, in r²SCAN+rVV10 without spin, by our plane-wave PAW DFT code. That relaxed the cell's atoms again at its volume, to 0.003 eV/Å, and found its force constants by perturbation theory, at 300 eV and Γ. They were interpolated to 4×4×4 wavevectors, with the long-ranged forces of the Born charges. A mode's diffusivity sums its couplings to the others by the heat flux, and we gave that sum's delta function a Gaussian's standard deviation of 0.4 meV, which is four spacings of the lower half of the modes. The modes have Bose–Einstein statistics, and the structure is frozen at every temperature. Anharmonicity, the long free paths of sound waves, any electrons' heat and a film's interfaces are left out.", "known_error": "It usually reads low, and it failed its check on changes. For about 35 chalcogenide glasses and films at room temperature, it gave a median of about 0.75 of the measured value, and 0.6 to 1.15 for eight in ten. Most bulk selenides read about 0.7, as did Ge₂Sb₂Te₅, the best-measured film, while one laboratory's films and two Te-rich glasses mostly read high. It followed the changes among bulk Ge–Ga–Se glasses, but among like tellurides it did worse than assuming none. Other temperatures are unchecked, and many such glasses soften or crystallise below 600 K.", "at_300_k_w_per_m_k": 0.153, "along_x_y_and_z_at_300_k_w_per_m_k": [0.15, 0.163, 0.146], "by_temperature_w_per_m_k": {"100 K": 0.135, "150 K": 0.145, "200 K": 0.15, "250 K": 0.152, "300 K": 0.153, "400 K": 0.154, "500 K": 0.155, "600 K": 0.156}}, "dielectric_response": {"method": "Perturbation theory in r²SCAN+rVV10 by our DFT code, on one shifted k-point, with the ions' part from the harmonic modes at Γ. One soft mode can dominate that part in a cell.", "known_error": "These weren't checked against measurements, and defect levels in a quenched cell's gap can inflate them. In 99 chalcogenide cells the electronic constant was a median 6% above that of a method in VASP, and the static one 9%.", "electronic_dielectric_constant": 8.92, "static_dielectric_constant": 12.3, "mean_born_charges_e": {"As": 1.33, "Se": -1.23}}, "run_times": ["r²SCAN+rVV10 relaxation, perturbation theory with a field and Allen–Feldman sums in our DFT code (100 atoms): 1,108 s on 16 vCPUs (AMD EPYC)."]}